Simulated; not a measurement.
{"formula": "Nd2Mn3Sb4S12", "space_group": "P-1", "property": "surface energy and band edges", "of": {"face": "(-1 3 1)", "termination": "S, with NdSb at 0.23 Å beneath it as cut"}, "method": {"name": "r²SCAN on a slab", "program": "our DFT code", "known_error": "Magnets with a gap are untested, and on ten faces of other crystals ionisation energies were on average 0.8 eV too low in r²SCAN and 0.4 eV off in HSE06, and up to 1.7 and 1.1 too low."}, "notes": ["The slab was started in the crystal's magnetic order, and no other was tried at the face.", "The moments are sizes, for each element's outermost atoms, however deep those lie. Each is within a sphere whose radius is about 0.4 of its atom's shortest bond, so a change in that bond at the face changes the value by that alone.", "The cut breaks 4.7 Sb–S (2.64 to 2.89 Å), 3.5 Mn–S (2.58 to 2.70 Å) and 3.5 Nd–S (2.92 to 3.00 Å) bonds per nm², besides 1.2 Sb–S (3.20 Å) contacts, for the two new faces together.", "The slab's atoms weren't shaken in DFT, so any distortion that orders the orbitals at the face may have been missed. In our tests with a U on six faces whose ions have a choice of orbitals, shaking lowered two surface energies, by 12 and 23%.", "The band edges leave out the 4f levels of Nd, which may really lie in the gap and set the ionisation energy or the affinity.", "The slab is bare and stoichiometric. A learned potential (PET-OMat) chose its cut and starting positions, from which r²SCAN relaxed it, with its middle held. A reconstruction may have been missed.", "The values leave out spin–orbit coupling.", "The remaining notes are on the crystal's structure and ground state.", "Nd is calculated as trivalent, with its 4f electrons held in the core, so their moment and levels are left out. Its PAW file is pslibrary's, regenerated with an added f projector that was set by agreement with VASP.", "The ground state's values with spin–orbit coupling are our DFT code's without it, plus the changes that VASP finds in r²SCAN, since our DFT code can't add it with our PAW files that hold 4f electrons in the core.", "r²SCAN can choose the wrong magnetic order, or give one to a crystal that really has none."], "caution": "Some of these results are doubtful; see the notes after them.", "values": {"surface_energy_J_per_m2": 0.33, "ionisation_energy_eV": 4.68, "electron_affinity_eV": 3.47, "gap_at_face_eV": 1.21, "tensile_surface_stress_averaged_over_directions_N_per_m": 0.4, "outer_atoms_move_out_from_slab_middle_A": {"S": 0.07}, "moment_within_spheres_of_topmost_atoms_μB": {"Mn": 4.13}, "their_moment_within_spheres_in_the_crystal_μB": {"Mn": 4.23}}, "structure": {"cell": {"a": 3.906, "b": 10.227, "c": 12.167, "alpha": 93.58, "beta": 98.3, "gamma": 100.84}, "sites": [["Nd", "2i", 0.1168, 0.3446, 0.8614], ["Mn", "1a", 0, 0, 0], ["Mn", "2i", 0.2267, 0.9947, 0.3827], ["Sb", "2i", 0.273, 0.7365, 0.82], ["Sb", "2i", 0.4855, 0.6652, 0.4488], ["S", "2i", 0.0912, 0.4717, 0.6505], ["S", "2i", 0.1369, 0.0849, 0.1966], ["S", "2i", 0.1856, 0.8626, 0.5441], ["S", "2i", 0.265, 0.4405, 0.103], ["S", "2i", 0.4148, 0.821, 0.0231], ["S", "2i", 0.4834, 0.1956, 0.7101]], "relaxed_in": "r²SCAN", "starting_structure": "a measured one from the Crystallography Open Database", "slab": {"atoms": 252, "thickness_A": 16.5, "surface_cell": {"a": 18.07, "b": 19.14, "gamma": 82.1}}}, "ground_state": {"method": "r²SCAN", "program": "our DFT code", "energy_above_hull_meV_per_atom": 10, "magnetic_order_without_4f_moments": "antiferromagnetic"}, "notes_on_the_results": {"notes": ["The surface energy isn't converged with thickness, or else the two slabs' spins or orbitals are in different states: a thinner slab gives 0.38 J/m².", "A calculation of the band edges in HSE06 failed.", "The surface stress isn't converged with thickness: a thinner slab gives 0.1 N/m.", "The remaining notes are on the crystal's structure and ground state.", "The crystal's relaxation began in space group C2/m with 21 atoms in the primitive cell, and didn't keep that symmetry.", "Without a U, the gap in r²SCAN of a compound with moments on an open d shell can be several times too narrow."]}, "run_times": {"this_property": ["The learned potential PET-OMat, first guess at the structure, which DFT may not use (42 atoms): 11 s on 4 vCPUs (Intel Xeon).", "The learned potential PET-OMat, screening and relaxations of candidate slabs, 4 runs: from 2.0 min (at most 96 atoms, 1 face) to 11 min (at most 200 atoms, 9 faces) on 16 vCPUs, summing to 20 min.", "Our DFT code, r²SCAN relaxation in a fixed cell, 5 runs (spin-polarised, cell with vacuum): from 90 s (42 atoms, 6 k-points, 7 steps) to 7.1 min (126 atoms, 6 k-points, 8 steps) on 16 vCPUs (Intel Xeon), summing to 20 min.", "Our DFT code, r²SCAN relaxation in a fixed cell (252 atoms, 1 k-point, spin-polarised, cell with vacuum, 7 steps): 7.6 min on 32 vCPUs (Intel Xeon).", "Our DFT code, r²SCAN single point, 17 runs (spin-polarised): from 10 s (42 atoms, 18 k-points) to 10 min (168 atoms, 4 k-points, cell with vacuum) on 16 vCPUs, summing to 48 min.", "Our DFT code, r²SCAN single point, 2 runs (spin-polarised, cell with vacuum): 9.3 min (252 atoms, 4 k-points) and 18 min (126 atoms, 28 k-points) on 32 vCPUs (Intel Xeon).", "Our DFT code, r²SCAN single point with band energies (252 atoms, 4 k-points, bands at 8 k-points, spin-polarised, cell with vacuum): 17 min on 32 vCPUs (Intel Xeon).", "Our DFT code, r²SCAN single point with band energies, 3 runs (spin-polarised): from 22 s (42 atoms, 12 k-points, bands at 1 k-point) to 28 min (126 atoms, 8 k-points, bands at 17 k-points, cell with vacuum) on 16 vCPUs (Intel Xeon), summing to 35 min.", "Our DFT code, HSE06 single point with band energies (42 atoms, 6 k-points, bands at 4 k-points, spin-polarised): 20 min on 32 vCPUs (Intel Xeon).", "Our DFT code, HSE06 single point, out of memory, 2 runs (spin-polarised, cell with vacuum): 12 s (168 atoms, 1 k-point) and 16 s (84 atoms, 6 k-points) on 16 vCPUs (Intel Xeon).", "Our DFT code, HSE06 single point, unfinished (42 atoms, 6 k-points, spin-polarised, cell with vacuum): 13 h on 16 vCPUs (Intel Xeon).", "Together these used 272 vCPU-hours.", "These runs were for 4 cuts of its faces together."]}}